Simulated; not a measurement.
{"material": "amorphous Sc₀.₉Mg₀.₁O₁.₄₅ on monolayer MoTe₂", "family": "amorphous insulators on monolayer channels", "design": {"channel": "MoTe2", "host": "Sc", "guest": "Mg", "share": 0.1, "nitrogen": 0}, "what": "one periodic stack of amorphous Sc₀.₉Mg₀.₁O₁.₄₅ and monolayer MoTe₂, with two interfaces", "formula": "Mg6Mo12Sc54H8O91Te24", "method": "A stack is periodic, with one perfect trigonal prismatic sheet of 12 formula units between the two faces of a film of the insulator. The film was melted and quenched alone by the learned potential PET-MAD, with every mass set to 25 u, and four hydrogens on each face, which extra anions balance (two H₂O in an oxide). Restraints kept it within 21 Å, the anions apart, and each hydrogen on an anion near its face. That potential, with D3's dispersion, laid the sheet on the film and set the stack's height. Then r²SCAN+rVV10 relaxed its atoms for up to about eight steps at Γ, and r²SCAN at one other k-point lined up the sheet and the film's middle by the potentials at their atoms. The insulator's edges are medians over 6 cells of the glass alone, which PET-MAD quenched and r²SCAN relaxed. They are from PBE0 with 1/ε∞ of exact exchange, in one snapshot of PET-MAD's zero-point and 300 K vibrations. The sheet is cut from the 2H crystal, as r²SCAN+rVV10 relaxes that. Its edges are the free sheet's in HSE06, each moved as spin–orbit coupling moves r²SCAN's. The code is our DFT code, but for the crystal, the spin–orbit shifts and the glass's ε∞, which are VASP's.", "check_against_measurements": {"summary": "This method failed its check, against 20 barriers for holes by photoemission on MoS₂ and WS₂ of one or more layers. A change of insulator was 1.31 eV off (root mean square), where 0.5 was allowed and predicting no change gives 1.28. The values were 1.0 eV off, and the worst, one each of TiO₂ and ZnO, 2.5 eV. Three changes of channel on silica were 0.95 eV off, against 0.57. Six conduction edges by internal photoemission were from 0.4 eV too low to 1.4 eV too high. These figures are from before hydrogen was tethered to the anions in the melt. The channel's gap, which the barrier for electrons subtracts, is unchecked, as are the density, the permittivity and the bonds.", "properties": {}}, "caveats": ["The barriers rest on the dipoles of the film's faces, which the potential and the assumed amount of hydrogen set, and the standard errors leave that out. The potential feels no long-range field, and nothing keeps a film unpolarised. So a stack's barriers are for the film's middle, between faces whose own can differ by 2 eV. An insulator that is grown on a sheet may meet it quite differently, and its screening of the sheet's gap isn't included.", "A stack has a gap if r²SCAN gives it over 0.3 eV at its one k-point. The others are averaged in, and the mean is unsound if they are the majority.", "By our own rule, a cell is partly crystallised if its cations' strongest Bragg peak is over half a perfect crystal's. Glassy ones have 0.15 to 0.4 of it, and some lie between.", "The hybrid's gaps of these glasses can miss those of real films by about 2 eV either way. Silica's is 9.9 eV against a measured 8.9 (Afanas'ev and Stesmans, 2000).", "The quick quench leaves defects in some films, such as molecules of water, or silicon with under four anions."], "this_stack": {"electron_barrier_ev": 2.76, "hole_barrier_ev": 1.832, "r2scan_gap_at_one_k_point_ev": 1.494}, "mean_of_all_stacks": {"electron_barrier_ev": 2.63, "hole_barrier_ev": 1.961, "percent_with_a_gap": 100.0}, "partly_crystallised": false, "strongest_bragg_peak_of_the_cations": 0.307, "closest_pair_across_without_hydrogen": {"atoms": "Te–O", "angstrom": 2.89}, "hydrogens_on_no_anion": 0, "oxygens_with_two_or_more_hydrogens": 0, "quench_ps": 14.7, "structure_from_learned_potential": {"lattice_angstrom": [[12.271, 0.0, 0.0], [-6.135, 10.627, 0.0], [0.0, 0.0, 23.634]], "sites_fractional": [["Mo", 0.1791, 0.6989, 0.0847], ["Te", 0.8414, 0.3629, 0.0078], ["Te", 0.8443, 0.364, 0.16], ["Mo", 0.3455, 0.0333, 0.0847], ["Te", 0.0127, 0.7018, 0.0108], ["Te", 0.0116, 0.6976, 0.1613], ["Mo", 0.1779, 0.2004, 0.0852], ["Te", 0.8444, 0.8638, 0.0096], ["Te", 0.8443, 0.8664, 0.1614], ["Mo", 0.3444, 0.5291, 0.0833], ["Te", 0.0097, 0.1948, 0.0077], ["Te", 0.009, 0.1986, 0.1599], ["Mo", 0.5109, 0.8663, 0.0844], ["Te", 0.1771, 0.53, 0.0085], ["Te", 0.1742, 0.5245, 0.157], ["Mo", 0.5118, 0.365, 0.085], ["Te", 0.1779, 0.0342, 0.0111], ["Te", 0.1791, 0.0341, 0.1611], ["Mo", 0.6791, 0.6978, 0.0857], ["Te", 0.3454, 0.3636, 0.008], ["Te", 0.3454, 0.3656, 0.1612], ["Mo", 0.8428, 0.0307, 0.0848], ["Te", 0.5126, 0.6984, 0.0087], ["Te", 0.5085, 0.6971, 0.1591], ["Mo", 0.6766, 0.197, 0.0845], ["Te", 0.3445, 0.8655, 0.0083], ["Te", 0.3454, 0.8675, 0.1601], ["Mo", 0.8447, 0.5313, 0.0847], ["Te", 0.5116, 0.199, 0.0079], ["Te", 0.5116, 0.1987, 0.161], ["Mo", 0.0114, 0.8667, 0.0863], ["Te", 0.6784, 0.5328, 0.0092], ["Te", 0.679, 0.5305, 0.1612], ["Mo", 0.0071, 0.3608, 0.0825], ["Te", 0.6771, 0.0304, 0.0083], ["Te", 0.6765, 0.0316, 0.1614], ["Sc", 0.2864, 0.7425, 0.8039], ["O", 0.0286, 0.6976, 0.319], ["O", 0.4151, 0.1541, 0.6208], ["O", 0.2703, 0.8207, 0.3811], ["O", 0.1175, 0.5568, 0.4189], ["Sc", 0.5128, 0.4978, 0.3726], ["Sc", 0.1424, 0.6293, 0.3435], ["Sc", 0.9067, 0.3161, 0.628], ["Sc", 0.5357, 0.6851, 0.4807], ["O", 0.2153, 0.5181, 0.5217], ["O", 0.7194, 0.4292, 0.5239], ["Sc", 0.0716, 0.9583, 0.5631], ["O", 0.7257, 0.2253, 0.5911], ["O", 0.9076, 0.4737, 0.7773], ["O", 0.8285, 0.0983, 0.6257], ["Sc", 0.0061, 0.1272, 0.6185], ["O", 0.4516, 0.7452, 0.7838], ["O", 0.4044, 0.1839, 0.8343], ["Sc", 0.51, 0.9631, 0.7554], ["O", 0.2068, 0.5645, 0.7667], ["O", 0.6987, 0.8826, 0.5294], ["Sc", 0.5067, 0.0533, 0.455], ["Sc", 0.7351, 0.5536, 0.4558], ["O", 0.1736, 0.1274, 0.4108], ["O", 0.6512, 0.6214, 0.5147], ["O", 0.3906, 0.0897, 0.4025], ["Sc", 0.3509, 0.0073, 0.5657], ["Sc", 0.3546, 0.2787, 0.6261], ["O", 0.1739, 0.1493, 0.6444], ["O", 0.1464, 0.329, 0.4505], ["Sc", 0.5517, 0.2619, 0.3637], ["O", 0.6057, 0.3754, 0.7743], ["Sc", 0.5765, 0.174, 0.642], ["O", 0.0633, 0.6813, 0.6828], ["Sc", 0.2, 0.4846, 0.605], ["O", 0.74, 0.7864, 0.8287], ["Sc", 0.7707, 0.4932, 0.6028], ["Sc", 0.2645, 0.0103, 0.8215], ["O", 0.176, 0.8905, 0.611], ["O", 0.8722, 0.5311, 0.421], ["Sc", 0.0634, 0.3565, 0.7461], ["O", 0.3113, 0.6106, 0.3527], ["O", 0.5498, 0.4411, 0.6083], ["O", 0.3825, 0.6066, 0.6711], ["O", 0.8144, 0.8978, 0.7287], ["O", 0.5043, 0.1773, 0.5142], ["Sc", 0.5804, 0.3186, 0.8554], ["Sc", 0.5909, 0.4651, 0.7056], ["O", 0.0647, 0.1156, 0.5322], ["O", 0.4896, 0.981, 0.6044], ["O", 0.39, 0.7072, 0.4581], ["Sc", 0.631, 0.0272, 0.3221], ["O", 0.9699, 0.4561, 0.3242], ["O", 0.4294, 0.5205, 0.4381], ["O", 0.2119, 0.9918, 0.5062], ["O", 0.9118, 0.546, 0.8999], ["Sc", 0.2528, 0.5152, 0.4331], ["O", 0.9317, 0.4856, 0.5908], ["O", 0.6557, 0.2275, 0.4222], ["O", 0.1415, 0.9106, 0.8904], ["O", 0.0788, 0.4417, 0.6709], ["O", 0.6775, 0.9923, 0.7797], ["Sc", 0.0502, 0.7258, 0.8694], ["O", 0.7211, 0.2827, 0.8393], ["O", 0.364, 0.9007, 0.4996], ["O", 0.4069, 0.3198, 0.7059], ["Sc", 0.897, 0.4008, 0.8521], ["Sc", 0.4312, 0.7969, 0.6467], ["O", 0.2332, 0.6742, 0.6108], ["Sc", 0.3013, 0.7095, 0.5272], ["O", 0.0011, 0.3188, 0.8328], ["O", 0.5531, 0.5867, 0.7595], ["O", 0.9229, 0.9268, 0.361], ["O", 0.7143, 0.6131, 0.3794], ["O", 0.8428, 0.2542, 0.7113], ["O", 0.0447, 0.3001, 0.5787], ["O", 0.5618, 0.1418, 0.7265], ["Sc", 0.7207, 0.7778, 0.3414], ["Sc", 0.1831, 0.8792, 0.6987], ["O", 0.7203, 0.3881, 0.332], ["Mg", 0.9748, 0.2319, 0.4774], ["O", 0.4183, 0.3189, 0.3389], ["O", 0.9054, 0.7147, 0.8242], ["Sc", 0.0368, 0.8606, 0.329], ["O", 0.0015, 0.8423, 0.722], ["O", 0.6497, 0.7925, 0.4184], ["O", 0.3279, 0.8231, 0.7088], ["O", 0.6927, 0.372, 0.6708], ["O", 0.1127, 0.6962, 0.5128], ["O", 0.6017, 0.9147, 0.6777], ["Mg", 0.418, 0.7938, 0.388], ["O", 0.2134, 0.0065, 0.3058], ["Sc", 0.1703, 0.1705, 0.7343], ["O", 0.1868, 0.674, 0.8802], ["O", 0.8099, 0.1788, 0.3432], ["Sc", 0.842, 0.7836, 0.6727], ["O", 0.4634, 0.8586, 0.305], ["O", 0.9363, 0.8553, 0.5057], ["Sc", 0.354, 0.976, 0.3311], ["Sc", 0.0553, 0.6811, 0.5967], ["Sc", 0.6383, 0.8085, 0.7712], ["O", 0.134, 0.7726, 0.7923], ["Sc", 0.1884, 0.8402, 0.4556], ["Sc", 0.8453, 0.5713, 0.3389], ["O", 0.2282, 0.6579, 0.2632], ["O", 0.3169, 0.417, 0.5949], ["O", 0.7398, 0.9447, 0.3107], ["Sc", 0.6669, 0.0025, 0.5827], ["Sc", 0.9028, 0.0815, 0.3435], ["Sc", 0.2394, 0.1745, 0.3366], ["O", 0.5664, 0.3993, 0.4354], ["Sc", 0.8281, 0.333, 0.3826], ["O", 0.0845, 0.1845, 0.3046], ["O", 0.665, 0.071, 0.5033], ["O", 0.0657, 0.8596, 0.4101], ["O", 0.0042, 0.1672, 0.7112], ["O", 0.8935, 0.0744, 0.4327], ["O", 0.8909, 0.3306, 0.4691], ["O", 0.0915, 0.0487, 0.8024], ["Sc", 0.4106, 0.6833, 0.2854], ["O", 0.4608, 0.7106, 0.5671], ["Sc", 0.9522, 0.6532, 0.7492], ["Sc", 0.2031, 0.3069, 0.5243], ["O", 0.2236, 0.3544, 0.755], ["O", 0.5443, 0.6421, 0.3132], ["Sc", 0.7052, 0.6119, 0.8147], ["Mg", 0.182, 0.6255, 0.694], ["O", 0.8413, 0.7302, 0.2901], ["Mg", 0.4411, 0.2037, 0.7499], ["O", 0.526, 0.1142, 0.3102], ["O", 0.5686, 0.965, 0.4022], ["Mg", 0.9973, 0.5219, 0.4776], ["Sc", 0.3654, 0.548, 0.7518], ["Sc", 0.9317, 0.8912, 0.7911], ["Sc", 0.7833, 0.7842, 0.5557], ["O", 0.8817, 0.6824, 0.6015], ["O", 0.6617, 0.4946, 0.8786], ["O", 0.2719, 0.0496, 0.7374], ["O", 0.3403, 0.2646, 0.523], ["Sc", 0.7106, 0.9645, 0.4525], ["Sc", 0.5255, 0.3575, 0.5198], ["Sc", 0.7208, 0.2624, 0.5068], ["Sc", 0.7999, 0.0618, 0.7124], ["Mg", 0.307, 0.1432, 0.4611], ["O", 0.923, 0.9274, 0.6136], ["Sc", 0.7362, 0.3182, 0.7483], ["O", 0.6739, 0.7084, 0.6312], ["O", 0.3836, 0.9361, 0.8158], ["O", 0.7765, 0.6156, 0.7246], ["Sc", 0.4975, 0.5876, 0.6093], ["Sc", 0.0092, 0.9809, 0.4404], ["H", 0.8375, 0.7218, 0.2496], ["H", 0.0891, 0.2265, 0.2694], ["H", 0.2032, 0.7025, 0.2377], ["H", 0.9518, 0.4237, 0.2863], ["H", 0.2025, 0.6323, 0.9109], ["H", 0.1073, 0.9563, 0.9093], ["H", 0.0225, 0.2626, 0.8515], ["H", 0.8272, 0.5376, 0.8983]]}, "structure_after_r2scan": {"lattice_angstrom": [[12.271, 0.0, 0.0], [-6.135, 10.627, 0.0], [0.0, 0.0, 23.634]], "sites_fractional": [["Mo", 0.1168, 0.6994, 0.0829], ["Te", 0.7745, 0.3613, 0.0063], ["Te", 0.7789, 0.3655, 0.1596], ["Mo", 0.2781, 0.033, 0.0839], ["Te", 0.9479, 0.703, 0.0087], ["Te", 0.9469, 0.6981, 0.1568], ["Mo", 0.1152, 0.2011, 0.0848], ["Te", 0.7809, 0.8665, 0.0063], ["Te", 0.7806, 0.8661, 0.1607], ["Mo", 0.2763, 0.5284, 0.0841], ["Te", 0.9459, 0.1964, 0.0078], ["Te", 0.9447, 0.1993, 0.1593], ["Mo", 0.4482, 0.8697, 0.0847], ["Te", 0.1124, 0.5299, 0.0076], ["Te", 0.1065, 0.5265, 0.1585], ["Mo", 0.4477, 0.3696, 0.0841], ["Te", 0.1139, 0.0365, 0.0082], ["Te", 0.1129, 0.0336, 0.1611], ["Mo", 0.6193, 0.6989, 0.0832], ["Te", 0.28, 0.366, 0.0075], ["Te", 0.2809, 0.3671, 0.1615], ["Mo", 0.7775, 0.0296, 0.0839], ["Te", 0.4473, 0.6994, 0.0092], ["Te", 0.4497, 0.6981, 0.1562], ["Mo", 0.6131, 0.1974, 0.0843], ["Te", 0.2837, 0.8686, 0.0076], ["Te", 0.2798, 0.8685, 0.1594], ["Mo", 0.7766, 0.5293, 0.0819], ["Te", 0.4468, 0.2006, 0.0083], ["Te", 0.4464, 0.2005, 0.16], ["Mo", 0.9472, 0.8707, 0.0838], ["Te", 0.6126, 0.5327, 0.0056], ["Te", 0.6162, 0.5328, 0.1604], ["Mo", 0.9419, 0.3635, 0.0818], ["Te", 0.6129, 0.0318, 0.0073], ["Te", 0.6145, 0.0333, 0.1615], ["Sc", 0.3037, 0.7381, 0.8008], ["O", 0.0491, 0.7114, 0.318], ["O", 0.4158, 0.1467, 0.6218], ["O", 0.2864, 0.8238, 0.3768], ["O", 0.1248, 0.5576, 0.4102], ["Sc", 0.5372, 0.5078, 0.378], ["Sc", 0.1595, 0.6357, 0.3366], ["Sc", 0.9136, 0.2988, 0.6291], ["Sc", 0.5408, 0.6895, 0.4817], ["O", 0.191, 0.529, 0.5135], ["O", 0.7273, 0.4401, 0.5283], ["Sc", 0.0594, 0.8893, 0.559], ["O", 0.7337, 0.2141, 0.5917], ["O", 0.9173, 0.4656, 0.7764], ["O", 0.8528, 0.097, 0.6268], ["Sc", 0.0202, 0.1074, 0.6066], ["O", 0.466, 0.7334, 0.7874], ["O", 0.4176, 0.1779, 0.8329], ["Sc", 0.529, 0.9636, 0.7549], ["O", 0.2208, 0.5565, 0.7653], ["O", 0.708, 0.8894, 0.5311], ["Sc", 0.523, 0.0524, 0.4562], ["Sc", 0.7782, 0.59, 0.4598], ["O", 0.2047, 0.1475, 0.4309], ["O", 0.6444, 0.6155, 0.5191], ["O", 0.4046, 0.0913, 0.4029], ["Sc", 0.359, 0.0009, 0.5674], ["Sc", 0.3638, 0.2799, 0.6229], ["O", 0.1824, 0.1668, 0.6474], ["O", 0.1507, 0.3324, 0.4467], ["Sc", 0.569, 0.2697, 0.3641], ["O", 0.6206, 0.3756, 0.7747], ["Sc", 0.5813, 0.1738, 0.6405], ["O", 0.0871, 0.6675, 0.6862], ["Sc", 0.1913, 0.4569, 0.5891], ["O", 0.758, 0.7766, 0.8284], ["Sc", 0.7885, 0.4968, 0.6067], ["Sc", 0.2771, 0.0026, 0.8209], ["O", 0.188, 0.8737, 0.6135], ["O", 0.8936, 0.5458, 0.4218], ["Sc", 0.0802, 0.3489, 0.7471], ["O", 0.3288, 0.6133, 0.352], ["O", 0.557, 0.4454, 0.6119], ["O", 0.4077, 0.6126, 0.6749], ["O", 0.8271, 0.8873, 0.7279], ["O", 0.5092, 0.1629, 0.5153], ["Sc", 0.5932, 0.3111, 0.854], ["Sc", 0.5992, 0.4601, 0.7038], ["O", 0.0711, 0.0749, 0.5292], ["O", 0.4992, 0.9761, 0.6041], ["O", 0.3948, 0.7056, 0.4569], ["Sc", 0.6485, 0.0346, 0.3236], ["O", 0.9766, 0.4673, 0.3203], ["O", 0.4394, 0.5181, 0.4425], ["O", 0.2189, 0.9788, 0.5091], ["O", 0.9353, 0.5415, 0.9004], ["Sc", 0.2601, 0.5184, 0.4315], ["O", 0.9389, 0.4732, 0.5964], ["O", 0.6676, 0.2351, 0.4231], ["O", 0.1574, 0.9058, 0.8936], ["O", 0.0957, 0.4178, 0.6654], ["O", 0.693, 0.9842, 0.7805], ["Sc", 0.0685, 0.7231, 0.8678], ["O", 0.7312, 0.2728, 0.8368], ["O", 0.3767, 0.8986, 0.4977], ["O", 0.4188, 0.316, 0.7047], ["Sc", 0.9065, 0.393, 0.8506], ["Sc", 0.45, 0.7989, 0.6462], ["O", 0.2459, 0.6603, 0.6095], ["Sc", 0.3133, 0.7146, 0.5279], ["O", 0.0196, 0.3217, 0.8349], ["O", 0.5722, 0.5832, 0.76], ["O", 0.949, 0.9458, 0.3643], ["O", 0.7463, 0.6361, 0.3834], ["O", 0.8525, 0.2472, 0.7101], ["O", 0.0496, 0.2772, 0.5632], ["O", 0.5724, 0.1387, 0.7252], ["Sc", 0.7399, 0.7893, 0.3439], ["Sc", 0.1994, 0.8687, 0.7009], ["O", 0.7341, 0.4009, 0.3336], ["Mg", 0.9821, 0.2515, 0.4802], ["O", 0.4337, 0.3268, 0.346], ["O", 0.9207, 0.7037, 0.8224], ["Sc", 0.0549, 0.8745, 0.3296], ["O", 0.0154, 0.8319, 0.7205], ["O", 0.6623, 0.796, 0.4211], ["O", 0.3483, 0.8184, 0.7098], ["O", 0.697, 0.3635, 0.6694], ["O", 0.1192, 0.707, 0.5143], ["O", 0.6193, 0.9191, 0.6769], ["Mg", 0.4325, 0.7968, 0.3867], ["O", 0.2302, 0.0237, 0.3102], ["Sc", 0.1821, 0.1664, 0.7364], ["O", 0.2076, 0.6749, 0.8788], ["O", 0.8261, 0.1894, 0.348], ["Sc", 0.856, 0.7753, 0.6718], ["O", 0.4854, 0.8619, 0.3038], ["O", 0.9164, 0.8137, 0.4978], ["Sc", 0.3684, 0.9858, 0.3312], ["Sc", 0.0741, 0.6634, 0.6007], ["Sc", 0.6534, 0.7996, 0.7729], ["O", 0.153, 0.7756, 0.7914], ["Sc", 0.2058, 0.8404, 0.4525], ["Sc", 0.865, 0.584, 0.3398], ["O", 0.2541, 0.6579, 0.257], ["O", 0.3307, 0.4235, 0.5845], ["O", 0.7624, 0.9581, 0.315], ["Sc", 0.6836, 0.0157, 0.5836], ["Sc", 0.9239, 0.0969, 0.3491], ["Sc", 0.2589, 0.1832, 0.3513], ["O", 0.6008, 0.4256, 0.4359], ["Sc", 0.8429, 0.3464, 0.385], ["O", 0.1117, 0.2039, 0.3164], ["O", 0.6837, 0.0801, 0.5021], ["O", 0.0904, 0.8762, 0.4102], ["O", 0.0124, 0.1576, 0.7286], ["O", 0.9125, 0.0847, 0.4381], ["O", 0.8969, 0.3452, 0.4709], ["O", 0.1094, 0.0323, 0.8059], ["Sc", 0.4334, 0.6865, 0.2861], ["O", 0.4699, 0.7103, 0.5653], ["Sc", 0.9678, 0.6441, 0.7474], ["Sc", 0.2043, 0.2561, 0.5046], ["O", 0.2408, 0.3495, 0.7583], ["O", 0.568, 0.6502, 0.3155], ["Sc", 0.7209, 0.5993, 0.8142], ["Mg", 0.2055, 0.6051, 0.6893], ["O", 0.861, 0.7476, 0.2915], ["Mg", 0.4503, 0.1985, 0.7488], ["O", 0.5422, 0.121, 0.3108], ["O", 0.5845, 0.9667, 0.4021], ["Mg", 0.0258, 0.5317, 0.4767], ["Sc", 0.3833, 0.5432, 0.754], ["Sc", 0.9462, 0.8813, 0.79], ["Sc", 0.7808, 0.7857, 0.5566], ["O", 0.9133, 0.6873, 0.6006], ["O", 0.6818, 0.4866, 0.8798], ["O", 0.2835, 0.0429, 0.7366], ["O", 0.368, 0.2702, 0.5249], ["Sc", 0.7276, 0.9719, 0.4533], ["Sc", 0.5448, 0.4131, 0.5173], ["Sc", 0.7222, 0.2707, 0.5078], ["Sc", 0.819, 0.0561, 0.7144], ["Mg", 0.3453, 0.1389, 0.4712], ["O", 0.9355, 0.9128, 0.6091], ["Sc", 0.7455, 0.3114, 0.7467], ["O", 0.6878, 0.7058, 0.631], ["O", 0.4003, 0.9312, 0.8145], ["O", 0.7937, 0.6048, 0.7182], ["Sc", 0.5034, 0.5871, 0.6098], ["Sc", 0.0239, 0.9818, 0.4465], ["H", 0.8588, 0.7401, 0.2509], ["H", 0.132, 0.2793, 0.2957], ["H", 0.2588, 0.73, 0.2382], ["H", 0.9468, 0.4332, 0.2832], ["H", 0.2061, 0.6094, 0.9016], ["H", 0.1148, 0.9538, 0.8974], ["H", 0.0277, 0.2545, 0.8514], ["H", 0.8512, 0.5343, 0.8997]]}, "definitions": "The barrier for holes is the channel's valence edge less the insulator's, and that for electrons is the insulator's conduction edge less the channel's. By our own rule, the glass's valence edge passes over one filled level for every 20 anions, which in oxides usually puts it 0.2 to 0.7 eV under the highest, and with nitrogen can put it further. Its conduction edge passes over up to as many empty levels that are spread over fewer than ten atoms.", "run_times": ["r²SCAN and HSE06 on the channel in our DFT code, 2 runs (3 to 12 atoms): 17 to 235 s each on 16 vCPUs (AMD EPYC, Intel Xeon).", "melt, quench and vibrations of the glass with PET-MAD, 6 runs (108 atoms): 917 to 2,908 s each on 4 vCPUs (AMD EPYC, Intel Xeon).", "r²SCAN relaxation of the glass in our DFT code, 6 runs (108 atoms): 104 to 347 s each on 16 vCPUs (AMD EPYC, Intel Xeon).", "levels of the glass in our DFT code, once with HSE06 and twice with dielectric-dependent PBE0, 6 runs (108 atoms): 238 to 462 s each on 16 vCPUs (AMD EPYC).", "melt and quench of the film with PET-MAD, 16 runs (159 atoms): 1,037 to 3,453 s each on 4 vCPUs (AMD EPYC, Intel Xeon).", "relaxation of the sheet on the film with PET-MAD and D3, 16 runs (195 atoms): 449 to 844 s each on 4 vCPUs (AMD EPYC).", "r²SCAN+rVV10 relaxation of the stack in our DFT code, 15 runs (195 atoms): 122 to 194 s each on 16 vCPUs (AMD EPYC).", "r²SCAN+rVV10 relaxation of the stack in our DFT code, with no result as it stopped with an error, 2 runs: 103 to 145 s each on 16 vCPUs (AMD EPYC)."]}